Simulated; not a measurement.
{"formula": "CuGaSnSe4", "space_group": "I-4", "property": "piezoelectric response", "method": {"name": "r²SCAN+rVV10, from the Berry phases and stresses of strained cells, the Born charges and the vibrations at Γ, at 0 K, with the response to a field in r²SCAN", "program": "dft", "known_error": "In our tests of r²SCAN on three crystals like wurtzite, d₃₃ was 2 to 20% from the measured one, and a soft crystal's coefficients, or those whose electrons' and atoms' parts largely cancel, can be much further off."}, "notes": ["The coefficients are the independent ones of one domain, in Voigt's notation, with x along a and y in the plane of a and b. e is for a held strain, and d for a free crystal. Both change sign in the inverted crystal.", "The values leave out spin–orbit coupling.", "The remaining notes are on the crystal's structure and ground state.", "r²SCAN+rVV10 puts Cu's and Ag's filled d levels too high, so such a compound's gap is typically 0.6 to 1.1 eV too narrow, and can close."], "values": {"largest_longitudinal_e_C_per_m2": 0.19, "largest_longitudinal_d_pC_per_N": 3.0, "largest_shear_d_pC_per_N": 5.5, "size_of_hydrostatic_d_pC_per_N": 0.0, "largest_longitudinal_g_mV_m_per_N": 29.1, "largest_thickness_coupling_k2_percent": 0.4, "largest_shear_thickness_coupling_k2_percent": 1.0, "largest_clamped_film_e31f_C_per_m2": 0.18, "largest_harvesting_figure_GPa": 0.32, "e_C_per_m2": {"e14": -0.13, "e15": 0.11, "e31": 0.05, "e36": -0.13}, "d_pC_per_N": {"d14": -4.2, "d15": 3.5, "d31": 1.6, "d36": -3.7}, "elastic_constants_GPa": {"C11": 61.6, "C12": 31.8, "C13": 33.1, "C33": 64.4, "C44": 32.2, "C66": 35.6, "C16": -0.4}}, "structure": {"cell": {"a": 5.562, "c": 11.108}, "sites": [["Cu", "2a", 0, 0, 0], ["Ga", "2b", 0, 0, 0.5], ["Sn", "2c", 0, 0.5, 0.25], ["Se", "8g", 0.2249, 0.2737, 0.8746]], "relaxed_in": "r²SCAN+rVV10", "starting_structure": "a calculated one from the Materials Project"}, "ground_state": {"method": "r²SCAN+rVV10", "program": "dft", "energy_above_hull_meV_per_atom": 12, "magnetic_order": "none"}, "notes_on_the_results": {"notes": ["The longitudinal e is largest in size along (x, y, z) = (0.38, 0.72, 0.58), at −0.19 C/m². Of that, +0.42 comes from the electrons with the atoms held, and −0.61 from the atoms' shifts.", "A plate's most nearly longitudinal thickness vibration has a coupling k² of up to 0.4%, with the plate's normal along (x, y, z) = (0.33, 0.77, 0.54). Along it, the static permittivity with the cell held is 11.7, and the stiffness against stretching is 82 GPa. A shear thickness vibration's k² is up to 1.0%, with the normal along (x, y, z) = (0.42, 0.91, 0.00). Its motion is along (x, y, z) = (0.00, 0.00, 1.00), with an e of 0.18 C/m² in size and a stiffness at zero field of 32.2 GPa. The static permittivity along that normal is 11.2.", "In a film that its substrate holds in the plane, the transverse coefficient e₃₁,f, which is the charge on its faces for a stretch in the plane, is up to 0.18 C/m² in size, with the film's normal along (x, y, z) = (−0.28, 0.95, 0.12). With that normal, e₃₁,f is +0.18 C/m² for a stretch along (x, y, z) = (−0.66, −0.28, 0.70), against −0.16 for one across that. Of the +0.18, −0.29 comes from the electrons with the atoms held, and +0.47 from the atoms' shifts, to which the vibration at 228 cm⁻¹ (57% Se, 30% Sn and 13% Ga, by kinetic energy) gives +0.25. The harvesting figure e₃₁,f²/ε is up to 0.32 GPa, with the normal along (x, y, z) = (−0.28, 0.95, 0.12), where the film's relative permittivity is 11.3.", "In size, the largest longitudinal d is 3.0 pC/N, along (x, y, z) = (0.34, 0.74, 0.58). The largest voltage coefficient g of a plate with electrodes on its faces, which is d over the free crystal's permittivity, both along its normal, is 29.1 mV m/N, along (x, y, z) = (0.35, 0.75, 0.56). The largest shear coefficient of any cut is 5.5 pC/N in size, with the field along (x, y, z) = (0.42, 0.91, 0.00), and the shear in a plane that contains the field. The crystal isn't polar, so an equal pressure on all sides gives no polarisation."]}, "run_times": {"this_property": ["r²SCAN+rVV10 finite-difference Γ-point phonons with their ground state (7 atoms, 245 k-points): 2.6 min on 16 vCPUs (Intel Xeon).", "r²SCAN DFPT permittivity and Born charges with their ground state (7 atoms, 245 k-points, 980-point k-mesh for the density and further k-points of its own for the field's response): 62 s on 16 vCPUs (AMD EPYC).", "r²SCAN+rVV10 single point with Berry-phase polarisation (7 atoms, 8×8×8 k-mesh): 41 s on 4 vCPUs (Intel Xeon).", "r²SCAN+rVV10 single point with Berry-phase polarisation, 4 runs (7 atoms, 8×8×8 k-mesh): 16 to 48 s each on 16 vCPUs, summing to 1.9 min.", "Together these used 92 vCPU-minutes."]}}